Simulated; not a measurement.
{"formula": "Ca2ZnIn2", "space_group": "C2/m", "property": "orbital make-up of the electronic states", "method": {"name": "r²SCAN, with Löwdin's projections of the states", "program": "our DFT code", "known_error": "In our tests on 61 crystals, our DFT code and VASP agreed within 0.05 eV on a centre and 1 point on a share nine times in ten, but another choice of orbitals often changes a share by 10 to 60% of itself, and typically moves a centre by 0.1 eV, or by 0.3 for an early metal's d and 0.7 for a metal's p."}, "notes": ["Our DFT code projects the states on free atoms' orbitals, made orthogonal by Löwdin's method, and our own script averages over energy, so counts and shares are approximate.", "A shell's centre is the mean energy of the middle 80% of its filled states, over all its element's atoms, and its marks are the means around their 10% and 90% points. Its count includes its share of the bonds, so a formally empty shell has one too.", "In our tests against measurement (in arXiv:1505.05245 and arXiv:2007.11150), r²SCAN put the d states of Zn and Cd 1.6 to 3.2 eV too high.", "Energies are from the Fermi level, and states are counted down to −17 eV. A shell may have gaps between its marks, so its centre is a mean and needn't be a level. Weight in a distant band can pull a mark far out, and the centre too.", "Densities of states are of both spins, and are converged to about 5%, except beside narrow peaks and in dips. Those at the Fermi level are averaged over about 0.1 eV, so beside a steep edge they take in its tail.", "The rest of the states lies in shells that aren't named, such as most elements' outer s, or in no orbital, as between the atoms. Most metals' empty p shells aren't projected on, so their neighbours' counts and shares take in part of that weight.", "The empty d shell of Ca is projected on for the shares, and not for the counts.", "The d shell of Ca is wide enough to take in part of the neighbours' states, so its weight at the Fermi level can be too high.", "These states are calculated without spin–orbit coupling, which would split In 5p."], "structure": {"cell": {"a": 11.384, "b": 4.626, "c": 11.362, "beta": 116.92}, "sites": [["Ca", "4i", 0.0137, 0, 0.337], ["Ca", "4i", 0.187, 0, 0.1068], ["Zn", "4i", 0.2799, 0, 0.6587], ["In", "4i", 0.3508, 0, 0.4345], ["In", "4i", 0.4794, 0, 0.1205]], "relaxed_in": "r²SCAN", "starting_structure": "a calculated one from the Alexandria database"}, "values": {"filled_shells": {"Zn 3d": {"electrons_per_atom": 10.0, "centre_eV": -7.32, "lower_mark_eV": -7.5, "upper_mark_eV": -7.2}, "In 5s": {"electrons_per_atom": 1.5, "centre_eV": -5.4, "lower_mark_eV": -7.6, "upper_mark_eV": -2.1}, "In 5p": {"electrons_per_atom": 3.1, "centre_eV": -1.71, "lower_mark_eV": -5.0, "upper_mark_eV": -0.3}}, "states_at_the_fermi_level_per_eV_per_atom": 0.54, "mean_states_per_eV_per_atom_in_ranges_from_the_fermi_level": {"−1.5 to 0 eV": 0.58, "−0.3 to 0 eV": 0.58, "0 to 0.3 eV": 0.49, "0 to 1.5 eV": 0.46}, "shares_at_the_fermi_level_percent": {"In 5p": 54, "Ca 3d": 34, "In 5s": 3, "the rest": 9}, "states_at_the_fermi_level_per_eV_per_atom_of_its_element": {"Ca 3d": 0.46, "Zn 3d": 0.01, "In 5s": 0.034, "In 5p": 0.73}}, "ground_state": {"method": "r²SCAN", "program": "our DFT code", "energy_above_hull_meV_per_atom": 33, "magnetic_order": "none"}, "notes_on_the_results": {"notes": ["Within 1.5 eV of the Fermi level the density of states, per eV and atom and averaged over about 0.1 eV, is highest (0.65) at +1.30 eV. Within 1.5 eV of the Fermi level it is lowest (0.29) at +0.70 eV."]}, "run_times": {"this_property": ["Our DFT code, r²SCAN single point with density of states, 2 runs (10 atoms, 9×9×9 k-mesh, 16×16×16 k-mesh for the density of states): 1.9 to 2.5 min each on 16 vCPUs (AMD EPYC).", "Of these, the runs added for the analysis of the shells (methods run: r²SCAN) used 31 vCPU-minutes.", "Of these, the runs added for the analysis of the Fermi level (methods run: r²SCAN) used 40 vCPU-minutes.", "A calculation may also rest on runs that weren't added for it."]}}